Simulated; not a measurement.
{"material": "amorphous SiO₂/largely crystalline HfO₂ with an oxide layer of 50% Ba and 50% Mg, at 10.9×10¹⁴ cations/cm²", "family": "thinner and thicker dipole layers between amorphous silica and largely crystalline hafnia", "design": {"dopant": "Ba", "codopant": "Mg", "share": 50, "cations": 12}, "added_cations_1e14_per_cm2": {"Ba": 5.44, "Mg": 5.44}, "method": "Learned potentials made this structure. NEP89 quenched the two films, and PET-MAD relaxed them, and then, with every mass set to 25 u, melted the middle of the stack at 5000 K, held it at 3200 K for 4.5 ps, cooled it to 1400 K in 9 ps and then to 100 K, and relaxed it. r²SCAN at 500 eV (PAW, Γ point, dipole correction) then relaxed it for up to 12 steps, towards 0.12 eV/Å. Atoms tagged 0 stayed where the potentials put them, and those tagged 2 moved as one body. The undoped stacks' and crystalline oxides' values were calculated beforehand in the DFT code, with the same PAW files. A threshold shift is the vacuum step of a blank, which is the same stack with a layer of HfO₂, less this stack's. The blank's layer has as many cations as this one. What HSE06 adds to the blank is taken from a blank with eight. No cell was tested for whether bonds still join the silica to the hafnia.", "check_against_measurements": "At this dose the method failed its check. With La, Al and Y, mean shifts from the blank were 0.37 V off, where predicting no shift gives 0.29, though the three came out in the measured order. From the stack with no layer, which wasn't the check's zero, they were 0.20 V off. The measured values were interpolated or scaled from other doses, and the other elements and quantities are unchecked at this one. No measured shift was compared for Ba. Measured with Mg alone, in other stacks: −0.2 V (Ritzenthaler et al., ICICDT 2015) and −0.5 V (Sato et al., VLSI Symposium 2008), both at unknown doses.", "limits": "There is no silicon channel, gate metal or fixed charge, and the layer was put at the interface by hand. The potentials have no explicit long-range electrostatics. PET-MAD's energies favour large dipoles more than r²SCAN's do, so it probably exaggerates differences between layers. The slab's free faces can set its gap. The melt's height is fixed by an assumed volume for each oxide, which the added thickness mostly repeats.", "note": "This is one small glass. Its step scatters from glass to glass by 0.6 to 1.2 V, depending on the layer, so only the mean of many is a prediction. A state's shares are as the DFT code divides it among the atoms, and another division would give other shares.", "zero_of_the_shifts": "The blank only adds HfO₂ to HfO₂, which should shift nothing, yet its vacuum step lies 0.41 ± 0.05 V from that of the stack with no layer, for an unknown cause. So the zero of these shifts is unsure by about that much, and those from the blank were mostly more negative than the measured ones.", "threshold_shift_of_all_cells_V": {"mean": -1.386, "standard_error": 0.094, "cells": 127, "mean_from_the_stack_with_no_layer": -0.976}, "r2SCAN": {"vacuum_step_hafnia_less_silica_eV": -0.622, "slab_gap_eV": 4.259, "highest_filled_state_shares": {"O": 0.95, "Si": 0.0, "Hf": 0.04, "Mg": 0.0, "Ba": 0.0}, "lowest_empty_state_shares": {"O": 0.58, "Si": 0.09, "Hf": 0.03, "Mg": 0.05, "Ba": 0.26}, "threshold_shift_V": -0.815, "largest_force_left_eV_per_angstrom": 0.054, "dopants": {"Ba": {"effective_coordination_number": 6.19, "oxygen_bond_angstrom": 2.767, "share_of_its_oxygens_on_Si": 0.68, "share_of_its_oxygens_on_Hf": 0.47}, "Mg": {"effective_coordination_number": 4.45, "oxygen_bond_angstrom": 2.033, "share_of_its_oxygens_on_Si": 0.5, "share_of_its_oxygens_on_Hf": 0.54}}, "Si_O_Si_bridges": 38, "oxygens_on_one_Si": 20, "O_O_bonds": 0}, "structure_from_the_learned_potentials": {"cell_angstrom": [10.5, 10.5, 30.0], "elements": "O O O O Si O Si O O O O O Si O O Si Si Si O Si Si O O O Si O Si O O Si O O O Si O O O O O Si Si O O Si O O O O O Si Si O O O O O O Si Si O Si O O O Si Si O O Si O O Si O Hf Hf O O O O O O O O O O O O Hf O O Hf Hf O O O Hf Hf O O Hf O Hf Hf O Hf Hf Hf Hf O O Hf O Hf O O O O O O O O O O Hf O O O O Hf Hf Hf Hf O O O O Hf O Hf O O Hf O O Mg Mg Ba Ba Mg O O O O O Ba Mg O O Ba Ba O Mg Mg O O Ba O O", "tags": "010011110010000101000110111100010010000011101100100010111111000110101101212112222211122112221222111211121121112222121111211121222112122222212111111111111111111111111111", "positions_angstrom": [[7.958, 3.794, 7.727], [6.038, 8.463, 10.154], [5.118, 6.359, 5.427], [9.864, 5.05, 6.176], [2.913, 9.705, 9.651], [0.602, 2.868, 9.758], [0.912, 2.782, 13.195], [3.334, 8.126, 16.611], [9.252, 0.925, 7.878], [0.346, 1.408, 5.745], [1.764, 2.132, 14.36], [6.62, 9.999, 7.741], [1.799, 3.466, 8.689], [5.679, 4.941, 7.516], [5.818, 0.955, 5.568], [4.797, 4.581, 13.736], [1.825, 1.175, 6.423], [2.719, 8.383, 15.116], [1.164, 7.209, 6.634], [4.845, 2.131, 6.119], [5.746, 4.946, 5.883], [8.229, 0.761, 12.932], [7.563, 2.754, 14.792], [1.703, 10.051, 6.428], [0.923, 1.407, 10.412], [5.991, 10.172, 15.339], [6.299, 3.877, 11.375], [6.106, 3.712, 9.772], [5.318, 7.782, 7.756], [0.31, 5.913, 7.208], [3.46, 8.271, 6.082], [3.814, 3.792, 14.77], [8.858, 8.914, 8.907], [5.643, 9.071, 8.69], [3.167, 8.981, 11.083], [2.117, 8.838, 8.507], [7.311, 4.863, 5.418], [4.976, 3.59, 5.367], [1.847, 2.175, 7.711], [2.095, 8.552, 6.909], [9.65, 7.575, 9.566], [6.299, 8.445, 13.079], [7.793, 0.548, 10.183], [9.296, 1.217, 6.249], [3.952, 5.781, 13.102], [3.04, 3.898, 9.535], [4.357, 10.012, 9.008], [9.771, 6.56, 8.233], [8.616, 6.983, 10.647], [6.4, 3.652, 8.2], [5.002, 7.804, 6.156], [8.697, 2.614, 5.673], [0.537, 7.634, 10.397], [8.28, 0.032, 5.699], [5.783, 0.608, 11.854], [1.875, 7.299, 14.256], [5.096, 3.527, 12.43], [8.981, 0.013, 9.206], [7.323, 4.275, 15.483], [6.196, 4.901, 14.475], [6.719, 10.214, 6.104], [3.318, 1.574, 5.845], [5.481, 2.404, 7.629], [7.469, 2.748, 11.621], [7.281, 1.1, 11.632], [8.514, 4.124, 6.23], [2.263, 0.661, 9.932], [6.064, 8.851, 5.479], [8.71, 1.764, 14.171], [6.829, 5.335, 11.68], [1.253, 4.799, 7.94], [5.63, 8.751, 14.559], [6.244, 2.403, 22.81], [2.42, 2.848, 16.201], [7.708, 2.4, 24.202], [2.261, 1.83, 19.888], [10.189, 4.036, 21.019], [0.99, 5.903, 22.813], [0.991, 9.407, 22.809], [0.993, 2.406, 22.819], [8.966, 9.416, 22.612], [3.755, 7.657, 24.568], [10.161, 9.842, 18.268], [3.885, 1.332, 16.42], [9.577, 3.229, 16.78], [6.561, 4.148, 24.632], [3.718, 9.417, 22.613], [4.044, 2.394, 20.463], [4.996, 9.707, 18.301], [3.753, 4.155, 24.579], [5.131, 7.651, 23.103], [7.713, 5.9, 24.201], [7.668, 0.741, 17.646], [1.316, 7.656, 24.622], [8.969, 2.404, 22.62], [5.125, 0.653, 23.102], [9.316, 5.784, 20.349], [4.937, 5.94, 18.641], [4.852, 0.637, 20.979], [10.375, 0.656, 23.104], [2.203, 9.564, 19.085], [0.82, 8.048, 18.796], [3.807, 5.999, 20.392], [6.566, 7.651, 24.628], [1.329, 3.648, 19.387], [9.68, 1.33, 17.199], [7.713, 9.404, 24.198], [6.285, 4.19, 18.937], [9.991, 0.596, 21.016], [5.15, 4.193, 20.815], [2.463, 5.903, 24.198], [6.24, 9.402, 22.813], [2.462, 2.404, 24.207], [9.001, 4.155, 24.576], [0.076, 7.156, 17.161], [1.309, 0.653, 24.631], [1.264, 1.396, 17.041], [2.658, 4.262, 20.669], [7.568, 5.567, 19.702], [7.113, 7.989, 18.136], [9.0, 0.652, 24.577], [10.03, 7.649, 20.406], [7.438, 2.773, 19.803], [5.673, 0.799, 17.359], [6.558, 0.653, 24.628], [10.278, 0.282, 10.188], [3.751, 0.656, 24.575], [1.312, 4.157, 24.633], [10.378, 7.656, 23.1], [9.098, 2.345, 20.594], [5.283, 7.712, 17.608], [10.377, 4.152, 23.108], [2.23, 6.867, 19.622], [8.968, 5.906, 22.616], [9.005, 7.657, 24.569], [3.72, 5.901, 22.616], [2.462, 9.408, 24.197], [3.718, 2.408, 22.621], [5.125, 4.149, 23.107], [10.371, 5.1, 18.765], [6.242, 5.899, 22.816], [10.226, 5.119, 16.654], [4.784, 7.711, 20.931], [2.433, 3.944, 17.847], [5.086, 9.312, 11.664], [3.848, 9.453, 20.428], [9.459, 4.674, 11.296], [0.83, 9.17, 12.622], [6.951, 7.254, 11.506], [1.066, 1.597, 12.014], [5.935, 7.616, 15.682], [1.248, 4.581, 15.567], [1.279, 4.262, 12.649], [8.575, 5.342, 15.485], [7.773, 9.41, 20.098], [0.877, 0.484, 19.536], [9.798, 2.801, 13.492], [9.336, 0.744, 15.248], [3.045, 6.076, 10.656], [4.213, 1.239, 13.817], [1.83, 9.718, 15.226], [2.226, 5.385, 14.086], [2.506, 10.314, 17.06], [5.102, 2.369, 18.676], [10.312, 2.189, 19.047], [8.571, 8.614, 16.235], [4.031, 8.858, 14.129], [6.73, 4.088, 16.98]]}, "structure_after_r2SCAN": {"cell_angstrom": [10.5, 10.5, 30.0], "elements": "O O O O Si O Si O O O O O Si O O Si Si Si O Si Si O O O Si O Si O O Si O O O Si O O O O O Si Si O O Si O O O O O Si Si O O O O O O Si Si O Si O O O Si Si O O Si O O Si O Hf Hf O O O O O O O O O O O O Hf O O Hf Hf O O O Hf Hf O O Hf O Hf Hf O Hf Hf Hf Hf O O Hf O Hf O O O O O O O O O O Hf O O O O Hf Hf Hf Hf O O O O Hf O Hf O O Hf O O Mg Mg Ba Ba Mg O O O O O Ba Mg O O Ba Ba O Mg Mg O O Ba O O", "tags": "010011110010000101000110111100010010000011101100100010111111000110101101212112222211122112221222111211121121112222121111211121222112122222212111111111111111111111111111", "positions_angstrom": [[7.958, 3.794, 7.727], [6.024, 8.437, 10.137], [5.118, 6.359, 5.427], [9.864, 5.05, 6.176], [2.907, 9.708, 9.638], [0.556, 2.846, 9.686], [0.785, 2.797, 13.037], [3.22, 8.136, 16.206], [9.252, 0.925, 7.878], [0.346, 1.408, 5.745], [1.508, 2.145, 14.273], [6.62, 9.999, 7.741], [1.799, 3.466, 8.689], [5.679, 4.941, 7.516], [5.818, 0.955, 5.568], [4.657, 4.45, 13.64], [1.825, 1.175, 6.423], [2.696, 8.369, 14.674], [1.164, 7.209, 6.634], [4.845, 2.131, 6.119], [5.746, 4.946, 5.883], [8.174, 0.608, 12.717], [7.499, 2.612, 14.566], [1.703, 10.051, 6.428], [0.896, 1.393, 10.338], [5.876, 10.037, 15.158], [6.198, 3.824, 11.347], [6.085, 3.687, 9.744], [5.318, 7.782, 7.756], [0.31, 5.913, 7.208], [3.46, 8.271, 6.082], [3.704, 3.613, 14.64], [8.858, 8.914, 8.907], [5.643, 9.071, 8.69], [3.105, 9.0, 11.065], [2.117, 8.838, 8.507], [7.311, 4.863, 5.418], [4.976, 3.59, 5.367], [1.847, 2.175, 7.711], [2.095, 8.552, 6.909], [9.623, 7.574, 9.551], [6.425, 8.344, 12.977], [7.679, 0.547, 10.051], [9.296, 1.217, 6.249], [3.848, 5.706, 13.073], [3.0, 3.909, 9.578], [4.357, 10.012, 9.008], [9.771, 6.56, 8.233], [8.595, 6.93, 10.598], [6.4, 3.652, 8.2], [5.002, 7.804, 6.156], [8.697, 2.614, 5.673], [0.493, 7.69, 10.381], [8.28, 0.032, 5.699], [5.665, 0.5, 11.764], [1.748, 7.325, 13.88], [4.931, 3.462, 12.296], [8.931, 0.012, 9.182], [7.25, 4.125, 15.255], [6.076, 4.752, 14.328], [6.719, 10.214, 6.104], [3.318, 1.574, 5.845], [5.481, 2.404, 7.629], [7.324, 2.658, 11.593], [7.14, 1.02, 11.514], [8.514, 4.124, 6.23], [2.21, 0.653, 9.813], [6.064, 8.851, 5.479], [8.641, 1.654, 13.916], [6.776, 5.263, 11.645], [1.253, 4.799, 7.94], [5.61, 8.624, 14.367], [6.027, 2.262, 22.466], [2.316, 2.725, 16.044], [7.492, 2.259, 23.859], [2.054, 1.701, 19.606], [9.973, 3.899, 20.688], [0.774, 5.762, 22.47], [0.774, 9.266, 22.466], [0.777, 2.265, 22.476], [8.75, 9.275, 22.269], [3.538, 7.516, 24.225], [9.98, 9.71, 17.958], [3.774, 1.196, 16.106], [9.583, 3.088, 16.418], [6.344, 4.007, 24.288], [3.501, 9.276, 22.27], [3.845, 2.249, 20.14], [4.84, 9.588, 18.01], [3.536, 4.013, 24.236], [4.914, 7.51, 22.76], [7.497, 5.759, 23.858], [7.552, 0.624, 17.289], [1.099, 7.514, 24.278], [8.752, 2.263, 22.277], [4.908, 0.512, 22.758], [9.113, 5.66, 20.055], [4.767, 5.773, 18.311], [4.665, 0.497, 20.637], [10.158, 0.515, 22.761], [2.034, 9.409, 18.764], [0.627, 7.924, 18.511], [3.611, 5.842, 20.058], [6.35, 7.51, 24.284], [1.122, 3.526, 19.152], [9.581, 1.192, 16.895], [7.497, 9.263, 23.855], [6.097, 4.017, 18.649], [9.788, 0.457, 20.663], [4.942, 4.049, 20.485], [2.246, 5.762, 23.855], [6.024, 9.261, 22.47], [2.245, 2.263, 23.864], [8.784, 4.014, 24.232], [-0.067, 7.082, 16.835], [1.093, 0.512, 24.288], [1.182, 1.184, 16.852], [2.448, 4.13, 20.423], [7.387, 5.369, 19.405], [6.935, 7.839, 17.91], [8.784, 0.511, 24.234], [9.84, 7.522, 20.116], [7.185, 2.54, 19.519], [5.541, 0.668, 17.052], [6.341, 0.512, 24.284], [10.193, 0.314, 10.204], [3.535, 0.515, 24.232], [1.096, 4.016, 24.29], [10.162, 7.515, 22.756], [8.882, 2.198, 20.26], [5.12, 7.582, 17.365], [10.16, 4.011, 22.764], [2.056, 6.714, 19.256], [8.751, 5.765, 22.272], [8.789, 7.516, 24.226], [3.504, 5.76, 22.272], [2.246, 9.266, 23.854], [3.502, 2.267, 22.278], [4.909, 4.008, 22.764], [10.198, 5.014, 18.477], [6.025, 5.758, 22.473], [10.116, 5.02, 16.398], [4.587, 7.565, 20.57], [2.262, 3.849, 17.649], [5.011, 9.173, 11.683], [3.665, 9.317, 20.096], [9.316, 4.559, 11.059], [0.393, 9.268, 12.599], [6.924, 7.176, 11.424], [1.137, 1.594, 11.922], [5.814, 7.46, 15.472], [1.194, 4.576, 15.392], [1.143, 4.273, 12.494], [8.466, 5.223, 15.226], [7.547, 9.351, 19.837], [0.714, 0.36, 19.175], [9.659, 2.724, 13.181], [9.337, 0.608, 14.927], [2.764, 6.15, 10.725], [3.816, 1.088, 13.489], [1.93, 9.79, 14.697], [2.09, 5.395, 13.938], [2.455, 10.142, 16.744], [4.887, 2.24, 18.341], [10.108, 2.084, 18.728], [8.403, 8.476, 16.018], [4.076, 8.699, 13.734], [6.694, 3.894, 16.751]]}, "run_times": ["melt and quench of 2 cells with the learned potential PET-MAD, 64 runs (168 atoms): 2,081 to 5,093 s each on 4 vCPUs (AMD EPYC, Intel Xeon).", "r²SCAN relaxation, 127 runs (168 atoms): 87 to 958 s each on 16 vCPUs (AMD EPYC, Intel Xeon).", "HSE06 single point, 4 runs (168 atoms): 447 to 773 s each on 16 vCPUs (AMD EPYC, Intel Xeon)."]}